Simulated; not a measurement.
{"formula": "NiPtSi2", "space_group": "P2_1/m", "property": "vacancy", "of": {"defect": "Si vacancy", "site": ["Si", "2e", 0.1608, 0.25, 0.918], "charge": 0}, "method": {"name": "r²SCAN supercell, relaxed in a fixed cell", "program": "dft", "known_error": "In 25 pure metals the vacancy's energy was 0.3 eV from the measured one on average and up to 1.1 eV off; no alloy or metallic compound was checked, and of magnetic compounds only two oxides, whose O vacancies were 0.3 and 0.9 eV too high."}, "notes": ["It is in a supercell of 64 atoms that repeats every 10.5 Å.", "In the compound the chemical potential of Si is at most its element's, and wherever it is lower, the vacancy costs less by as much.", "An element's sites are numbered in the order in which the structure lists them.", "The values leave out spin–orbit coupling."], "structure": {"cell": {"a": 5.298, "b": 3.489, "c": 5.858, "beta": 90.32}, "sites": [["Ni", "2e", 0.0045, 0.25, 0.3078], ["Pt", "2e", 0.5011, 0.25, 0.1994], ["Si", "2e", 0.1608, 0.25, 0.918], ["Si", "2e", 0.7023, 0.25, 0.5812]], "relaxed_in": "r²SCAN", "starting_structure": "an ordered model of a disordered alloy, made by putting other elements into a structure from the Materials Project or the Crystallography Open Database and relaxing it with the learned potential PET-OMat"}, "values": {"formation_energy_with_its_atom_put_in_its_element_eV": 1.05, "the_same_with_no_atom_moved_eV": 1.37, "element_as": "Si (space group Fd-3m)", "change_of_net_moment_muB": 0.0}, "ground_state": {"method": "r²SCAN", "program": "dft", "energy_above_hull_meV_per_atom": 0, "magnetic_order": "none"}, "notes_on_the_results": {"notes": ["Of the sites that DFT relaxed, the cheapest is Si1.", "Relaxing moves the nearest atoms: 3 Ni by 0.09 Å outwards on average; 3 Pt by under 0.01 Å on average; 2 Si by 0.09 Å inwards on average.", "A learned potential (PET-OMat) gave DFT its first guesses, and found no other low minimum by pushing the atoms around this vacancy. Also relaxed: Si2, 0.39 eV higher (its largest move is Si's 0.13 Å). That comparison is only on the relaxation's coarser k-points."]}, "run_times": {"this_property": ["The learned potential PET-OMat, relaxations of a supercell with a vacancy (63 atoms, 2 defect positions): 39 s on 16 vCPUs (AMD EPYC).", "r²SCAN relaxation in a fixed cell, 2 runs (63 atoms, 3×3×3 k-mesh): 5 s (4 steps) and 5 s (5 steps) on one H100 GPU.", "r²SCAN relaxation in a fixed cell (64 atoms, 3×3×3 k-mesh, 4 steps): 63 s on 16 vCPUs (AMD EPYC).", "r²SCAN single point, 7 runs: from 10 s (8 atoms, 216 k-points) to 12 min (63 atoms, 3×3×3 k-mesh, spin-polarised) on 4 vCPUs (Intel Xeon), summing to 32 min.", "r²SCAN single point, 2 runs (63 atoms): 5 s (3×3×3 k-mesh, spin-polarised) and 7 s (180 k-points) on one H100 GPU.", "Together these used 2.6 vCPU-hours and 22 s of an H100.", "Its runs, timed or not, include those on the perfect crystal, but not any shared ones behind its element's energy."]}}